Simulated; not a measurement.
{"formula": "CaC2O4·H2O", "space_group": "P2_1/c", "property": "orbital make-up of the electronic states", "method": {"name": "r²SCAN+rVV10, with Löwdin's projections of the states", "program": "our DFT code", "known_error": "In our tests on 61 crystals, our DFT code and VASP agreed within 0.05 eV on a centre and 1 point on a share nine times in ten, but another choice of orbitals often changes a share by 10 to 60% of itself, and typically moves a centre by 0.1 eV, or by 0.3 for an early metal's d and 0.7 for a metal's p."}, "notes": ["Our DFT code projects the states on free atoms' orbitals, made orthogonal by Löwdin's method, and our own script averages over energy, so counts and shares are approximate.", "A shell's centre is the mean energy of the middle 80% of its filled states, over all its element's atoms, and its marks are the means around their 10% and 90% points. Its count includes its share of the bonds, so a formally empty shell has one too.", "Energies are from the valence-band top, and states are counted down to −12 eV. A shell may have gaps between its marks, so its centre is a mean and needn't be a level. Weight in a distant band can pull a mark far out, and the centre too.", "The shares of the highest filled and the lowest empty state are means over any states that are degenerate with them. Those within 0.3 eV can differ, since a flatter band nearby can outweigh that state.", "The rest of the states lies in shells that aren't named, such as most elements' outer s, or in no orbital, as between the atoms. Most metals' empty p shells aren't projected on, so their neighbours' counts and shares take in part of that weight.", "The empty d shell of Ca is projected on for the shares, and not for the counts.", "The d shell of Ca is wide enough to take in part of the neighbours' states, so its weight in the filled states can be too high.", "The remaining notes are on the crystal's structure and ground state.", "The gap in r²SCAN+rVV10 is typically 20 to 30% too narrow, by our tests."], "caution": "Some of these results are doubtful; see the notes after them.", "values": {"filled_shells": {"H 1s": {"electrons_per_atom": 0.4, "centre_eV": -6.68, "lower_mark_eV": -7.5, "upper_mark_eV": -3.7}, "C 2p": {"electrons_per_atom": 1.9, "centre_eV": -6.05, "lower_mark_eV": -10.4, "upper_mark_eV": -2.5}, "O 2p": {"electrons_per_atom": 4.8, "centre_eV": -3.09, "lower_mark_eV": -6.9, "upper_mark_eV": -0.5}}, "shares_within_0.3_eV_of_the_valence_band_top_percent": {"O 2p": 82, "C 2p": 8, "Ca 3d": 2, "the rest": 7}, "shares_within_0.3_eV_of_the_conduction_band_bottom_percent": {"C 2p": 47, "O 2p": 44, "Ca 3d": 4, "the rest": 4}, "shares_of_the_highest_filled_state_percent": {"O 2p": 82, "C 2p": 9, "Ca 3d": 2, "the rest": 7}, "shares_of_the_lowest_empty_state_percent": {"C 2p": 48, "O 2p": 40, "Ca 3d": 9, "the rest": 3}}, "structure": {"cell": {"a": 6.237, "b": 14.452, "c": 10.051, "beta": 109.91}, "sites": [["Ca", "4e", 0.0129, 0.1229, 0.0655], ["Ca", "4e", 0.0474, 0.1235, 0.4495], ["H", "4e", 0.3838, 0.7233, 0.5886], ["H", "4e", 0.4634, 0.6183, 0.932], ["H", "4e", 0.4944, 0.1219, 0.7141], ["H", "4e", 0.4811, 0.6328, 0.5471], ["C", "4e", -0.0027, 0.5726, 0.7487], ["C", "4e", 0.0326, 0.1802, 0.7581], ["C", "4e", 0.4383, 0.6164, 0.3113], ["C", "4e", 0.4918, 0.1268, 0.3211], ["O", "4e", 0.0094, 0.5342, 0.6396], ["O", "4e", 0.0071, 0.5341, 0.8623], ["O", "4e", 0.0431, 0.2191, 0.649], ["O", "4e", 0.043, 0.2184, 0.8724], ["O", "4e", 0.2301, 0.6237, 0.2931], ["O", "4e", 0.2851, 0.119, 0.3049], ["O", "4e", 0.3502, 0.6466, 0.0655], ["O", "4e", 0.3846, 0.6564, 0.6006], ["O", "4e", 0.403, 0.1043, 0.0732], ["O", "4e", 0.4269, 0.1033, 0.615]], "relaxed_in": "r²SCAN+rVV10", "starting_structure": "a measured one from the Crystallography Open Database"}, "ground_state": {"method": "r²SCAN+rVV10", "program": "our DFT code", "energy_above_hull_meV_per_atom": 36, "magnetic_order": "none"}, "notes_on_the_results": {"notes": ["What a shell has below the lowest energy that is counted, as in the 2s bands of N, O and F, is left out, so its count can be short. That limit may run through a band here, so the marks and centres of C 2p may depend on it."]}, "run_times": {"this_property": ["Our DFT code, r²SCAN+rVV10 single point with density of states, 2 runs (80 atoms, 45 k-points, 240-point k-mesh for the density of states): 5.8 min each on 16 vCPUs (AMD EPYC).", "Of these, the runs added for the analysis of the shells (methods run: r²SCAN+rVV10) used 93 vCPU-minutes.", "Of these, the runs added for the analysis of the band edges (methods run: r²SCAN+rVV10) used 93 vCPU-minutes.", "A calculation may also rest on runs that weren't added for it."]}}